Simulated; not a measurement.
{"series": "The hops that limit the travel of guests with a vacancy of N in WC-type TaN", "what_changes": "the guest", "about": "These values are gathered from the members' own records, and the series may have further members that aren't given here. A pair of members is compared in the methods that have both. The methods disagree on it if two put it in opposite orders, each by more than any stated margin, and it's otherwise too close to tell if one is within that margin. Signs are counted likewise. A percentage is null where the mean size is within the margin. Agreement between methods doesn't show that they're right.", "quantities": [{"quantity": "the migration volume, in Å³", "methods_and_checks": ["Plane-wave PAW DFT, from supercells' stresses, with each method on its own lattice. This kind missed its check against measurements. The main methods missed five measured migration volumes, all small and four of them in metals, by 93% of their mean size on average, and one in its sign. PBEsol came within 15% on average of ten activation volumes of diffusion in Cu, Ag, Au and Al, but those are mostly the vacancy's formation. Five interstitials' anisotropies at rest in bcc metals came within 4% on average, though four were measured only as one range. No compound or saddle's anisotropy was checked. The k-mesh suits the barrier and the migration volume, in which its error mostly cancels, but is coarse for each state's own relaxation volume and dipole. "], "members": [{"member": "As on a site of N paired with a vacancy of N", "note": "The atom that moves most is N.", "PBEsol": 1.5, "r²SCAN": 2.0, "RPBE": 2.2}, {"member": "C on a site of N paired with a vacancy of N", "note": "The atom that moves most is N.", "PBEsol": 2.0, "r²SCAN": 2.4, "RPBE": 2.5}, {"member": "F on a site of N paired with a vacancy of N", "note": "The atom that moves most is N.", "PBEsol": 2.4, "r²SCAN": 2.9, "RPBE": 3.0}, {"member": "O on a site of N paired with a vacancy of N", "note": "The atom that moves most is N.", "PBEsol": 2.4, "r²SCAN": 2.6, "RPBE": 2.8}, {"member": "P on a site of N paired with a vacancy of N", "note": "The atom that moves most is N.", "PBEsol": 1.1, "r²SCAN": 1.6, "RPBE": 1.8}, {"member": "S on a site of N paired with a vacancy of N", "note": "The atom that moves most is N.", "PBEsol": 2.0, "r²SCAN": 2.5, "RPBE": 2.6}], "agreement": {"margin": 0.7, "all methods": {"on_each_member's_sign": {"agree": 6, "disagree": 0}, "on_each_pair's_order": {"agree": 4, "disagree": 0, "too_close_to_tell": 11}}, "r²SCAN against PBEsol": {"on_each_member's_sign": {"agree": 6, "disagree": 0}, "on_each_pair's_order": {"agree": 5, "disagree": 0, "too_close_to_tell": 10}, "mean_difference": 0.433, "mean_absolute_difference_as_percent_of_the_mean_size": 22.8, "mean_absolute_difference_in_changes_between_members_as_percent_of_their_mean_size": null}, "RPBE against PBEsol": {"on_each_member's_sign": {"agree": 6, "disagree": 0}, "on_each_pair's_order": {"agree": 4, "disagree": 0, "too_close_to_tell": 11}, "mean_difference": 0.583, "mean_absolute_difference_as_percent_of_the_mean_size": 30.7, "mean_absolute_difference_in_changes_between_members_as_percent_of_their_mean_size": null}}}]}